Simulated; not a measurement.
{"material": "amorphous Ge₃₂Sb₅Te₆₃", "family": "selector and phase-change alloys", "design": {"base": "Te", "second": "Sb", "second_percent": 5, "third": "Ge", "third_percent": 32, "fourth": null, "fourth_percent": 0}, "nominal_atomic_percent": {"Ge": 32.0, "Sb": 5.0, "Te": 63.0}, "method": "One cell of this glass, which learned potentials quenched from the melt and DFT then relaxed. One cell's values scatter about the glass's. The melts were cooled under a load, which was chosen to bring six trial glasses near their measured densities. So fast a quench leaves more disorder than a real glass has, and the composition may really crystallise or unmix. VASP then calculated the cells in r²SCAN+rVV10 at one k-point, without spin. A cell counts as relaxed if no force is over 0.15 eV/Å. A learned potential proposes how the ions follow a strain or a field, and directions in which it slides are pinned. That can leave one cell's modulus a fifth too high. The moduli are Voigt's averages, an upper bound. Neighbours are counted within 0.4 Å of the sum of their covalent radii but not across four-membered rings, and their means are over the atoms. The mean bond length averages each kind of bond's median. The formation energy is from the elements' crystals and molecules, whose runs had their own cutoff and k-meshes, with no correction. The electrons' responses are plain r²SCAN's. The spectrum is of independent electrons on a finer mesh, with the empty bands raised by HSE06's shift. Tauc's line is fitted where α is 100,000 to 400,000 per cm. The index is at 1550 nm, from that spectrum alone. The index leaves out the defects' absorption, below the Tauc gap or under 0.25 eV in r²SCAN. A nearly gapless cell's index can be a fifth from the others'.", "check_against_measurements": {"summary": "Against measurements on chalcogenide films and glasses, this method's mean error, and its root-mean-square error in a change, were: density 3% low and 4% (32 cases, and 1 with no value); Young's modulus 14% low and 20% (32 cases); index 7% high and 11% (18 cases); dielectric constant κ 4% high and 24% (8 cases, and 2 with no value); Tauc gap 22% low and 29% (27 cases). Over amorphous materials of all sorts, they were 1% high and 2% for 50 bond lengths, and 1% high and 13% for 53 coordination numbers. Between like materials the Tauc gap did no better than predicting no change. There were too few cases to judge dielectric constant κ. No formation energy or thermal conductivity was compared.", "properties": {"density": {"bar": "met", "least_change_taken_as_resolved": "10%"}, "Young's modulus": {"bar": "missed, with an error in a change of 20%, against a bar of 13% and 44% for predicting no change", "least_change_taken_as_resolved": "22%"}, "refractive index": {"bar": "missed, with an error in a change of 11%, against a bar of 3.5% and 22% for predicting no change", "least_change_taken_as_resolved": "13%"}, "mean bond length": {"bar": "missed, with an error in a change of 2.7% among films, against a bar of 2% and 22% for predicting no change", "least_change_taken_as_resolved": "4%"}, "mean coordination number": {"bar": "missed, with an error in a change of 13% (15% among films), against a bar of 10% and 69% for predicting no change", "least_change_taken_as_resolved": "17%"}}, "failed": {"Tauc gap, between like materials": "an error in a change of 29%, against a bar of 9% and 24% for predicting no change"}}, "atoms_in_the_cell": {"Ge": 32, "Sb": 4, "Te": 62}, "density_g_per_cm3": 5.511, "youngs_modulus_gpa": 20.834, "mean_coordination": 2.694, "mean_bond_length_angstrom": 2.715, "formation_energy_ev_per_atom": 0.058, "bulk_modulus_gpa": 16.555, "shear_modulus_gpa": 8.074, "failures": [], "structure_from_the_learned_potential": {"cubic_cell_side_angstrom": 14.668, "positions_angstrom": {"Ge": [[12.346, 13.611, 8.866], [11.779, 9.381, 13.512], [8.642, 13.075, 8.591], [4.427, 13.138, 9.106], [8.848, 7.388, 11.84], [6.447, 11.545, 12.051], [1.399, 2.574, 14.502], [4.19, 11.718, 4.057], [10.132, 1.89, 13.477], [2.465, 7.934, 6.461], [10.504, 7.075, 1.447], [13.058, 3.131, 8.072], [12.751, 7.292, 2.419], [1.353, 7.306, 11.956], [10.42, 6.844, 9.64], [6.887, 13.899, 0.754], [8.005, 9.515, 14.56], [1.191, 13.568, 13.545], [7.838, 14.447, 5.215], [5.091, 8.552, 12.615], [13.642, 1.179, 11.805], [3.565, 3.418, 2.79], [13.751, 11.454, 1.258], [2.479, 0.969, 10.761], [10.323, 14.125, 2.333], [2.373, 6.492, 0.612], [3.623, 0.295, 4.371], [9.533, 3.196, 2.142], [1.484, 6.543, 2.94], [12.988, 6.895, 6.961], [5.942, 0.276, 10.022], [0.466, 6.746, 9.728]], "Sb": [[6.474, 9.199, 5.86], [0.834, 9.866, 12.507], [13.161, 14.553, 5.201], [5.863, 5.977, 3.648]], "Te": [[0.48, 8.819, 8.133], [9.396, 12.416, 6.226], [14.374, 13.658, 10.51], [9.301, 10.249, 12.411], [9.486, 4.721, 8.357], [9.944, 14.095, 14.379], [12.161, 12.425, 3.235], [9.248, 5.58, 3.216], [7.869, 3.166, 13.213], [1.514, 1.896, 2.506], [6.513, 6.415, 6.358], [9.718, 9.53, 1.886], [7.082, 14.204, 12.258], [12.823, 12.029, 13.639], [14.003, 5.07, 2.861], [1.902, 4.955, 8.507], [6.06, 11.192, 0.249], [13.95, 0.702, 14.394], [0.658, 2.951, 10.939], [3.83, 12.38, 11.736], [1.304, 12.476, 7.343], [3.079, 5.29, 4.576], [4.385, 13.812, 1.971], [0.271, 5.832, 13.821], [7.941, 0.913, 8.482], [1.56, 12.704, 4.467], [4.077, 6.633, 8.93], [3.94, 10.12, 6.782], [11.613, 4.496, 6.185], [3.207, 0.816, 13.48], [4.665, 2.756, 7.377], [3.367, 8.831, 0.115], [5.559, 2.455, 4.202], [8.118, 12.85, 2.971], [4.172, 4.564, 0.484], [12.86, 8.737, 4.61], [10.523, 12.461, 10.263], [7.004, 7.97, 9.727], [1.237, 8.873, 4.071], [6.964, 7.158, 14.061], [7.346, 5.273, 10.368], [11.031, 8.657, 7.727], [0.272, 2.689, 6.1], [11.448, 0.912, 7.345], [14.096, 8.791, 0.736], [5.347, 13.412, 5.891], [6.615, 11.483, 9.054], [5.606, 8.76, 3.196], [11.011, 6.534, 13.648], [12.823, 5.583, 9.868], [11.528, 3.284, 0.483], [9.909, 8.593, 5.092], [4.681, 2.588, 10.335], [3.81, 6.266, 11.784], [1.542, 12.362, 1.322], [11.251, 1.986, 11.144], [13.071, 9.282, 11.123], [7.193, 2.371, 1.133], [13.224, 12.093, 6.828], [2.541, 10.325, 10.283], [2.367, 1.184, 7.195], [10.592, 1.566, 3.956]]}}, "structure_relaxed_by_dft": {"cubic_cell_side_angstrom": 14.784, "positions_angstrom": {"Ge": [[12.807, 13.594, 8.87], [11.768, 9.647, 13.293], [8.895, 13.17, 8.52], [4.762, 13.049, 8.881], [8.74, 7.615, 12.01], [6.332, 11.606, 12.159], [1.457, 2.616, 14.583], [4.552, 11.836, 4.007], [10.08, 1.995, 13.296], [2.397, 7.901, 6.47], [10.498, 7.436, 1.615], [12.615, 3.146, 8.13], [12.741, 7.548, 2.643], [1.281, 7.177, 12.027], [10.501, 6.844, 9.893], [6.991, 14.222, 0.818], [8.065, 9.891, 14.757], [1.156, 13.708, 13.811], [8.158, 14.622, 5.243], [5.059, 8.708, 12.487], [13.737, 1.189, 12.026], [3.59, 3.495, 2.719], [13.947, 11.556, 1.42], [2.391, 0.868, 10.885], [10.791, 14.33, 2.207], [2.176, 6.546, 0.668], [3.86, 0.419, 4.526], [9.285, 3.095, 1.93], [1.367, 6.564, 3.034], [12.899, 6.941, 7.093], [6.047, 0.159, 9.966], [0.478, 6.707, 9.729]], "Sb": [[6.71, 8.533, 6.291], [1.018, 9.721, 12.733], [13.55, 0.541, 5.149], [6.215, 5.993, 3.304]], "Te": [[0.315, 8.76, 8.131], [9.432, 12.411, 6.102], [14.559, 13.714, 10.865], [9.316, 10.607, 12.553], [9.268, 4.838, 8.632], [9.944, 14.372, 14.378], [12.45, 12.562, 3.388], [9.238, 5.567, 3.073], [7.665, 2.842, 12.631], [1.508, 1.978, 2.525], [6.541, 5.677, 6.087], [9.781, 9.91, 1.966], [6.998, 14.205, 12.3], [12.627, 12.07, 14.061], [13.857, 5.228, 2.959], [1.948, 4.859, 8.654], [6.083, 11.52, 0.311], [14.022, 0.719, 14.639], [0.678, 2.958, 11.242], [3.783, 12.475, 11.567], [1.991, 12.488, 7.612], [3.161, 5.359, 4.508], [4.456, 14.001, 2.146], [0.11, 5.857, 13.948], [8.127, 0.91, 8.571], [2.058, 12.827, 4.71], [4.174, 6.513, 9.112], [4.229, 9.822, 6.977], [11.071, 4.514, 6.401], [3.227, 0.703, 13.59], [3.899, 2.016, 7.384], [3.266, 8.832, 0.048], [5.881, 2.554, 3.627], [8.484, 13.171, 2.896], [3.962, 4.596, 0.347], [12.927, 9.005, 4.81], [10.822, 12.567, 10.174], [6.787, 8.111, 10.032], [1.353, 8.956, 4.128], [7.021, 7.516, 14.239], [7.35, 5.363, 11.166], [11.0, 8.759, 7.992], [14.628, 3.173, 6.249], [11.659, 0.522, 7.232], [14.152, 8.948, 0.928], [5.665, 13.589, 5.859], [6.975, 11.5, 9.192], [6.273, 8.783, 3.503], [11.12, 7.035, 13.893], [12.938, 5.53, 9.762], [11.142, 3.718, 0.105], [10.091, 8.711, 5.311], [4.665, 2.454, 10.103], [3.818, 6.282, 11.922], [1.657, 12.456, 1.42], [11.439, 1.958, 11.076], [13.202, 9.402, 11.119], [6.875, 2.668, 0.663], [13.984, 12.163, 7.024], [2.799, 10.059, 10.559], [1.371, 0.991, 7.497], [11.22, 1.684, 3.731]]}}, "run_times": ["melt and quench on a learned NEP in LAMMPS, and an anneal on PET-MAD-S 1.6, 6 runs (98 to 102 atoms): 784 to 1,367 s each on 4 vCPUs (AMD EPYC).", "r²SCAN+rVV10 relaxation in VASP, 6 runs (98 to 102 atoms): 560 to 3,767 s each on 16 vCPUs (AMD EPYC, Intel Xeon).", "r²SCAN response to a field in VASP, 3 runs (98 to 102 atoms): 2,365 to 2,916 s each on 16 vCPUs (AMD EPYC).", "r²SCAN+rVV10 force constants in VASP, 3 runs (98 to 102 atoms): 559 to 620 s each on 16 vCPUs (AMD EPYC, Intel Xeon).", "r²SCAN+rVV10 elastic constants in VASP, 6 runs (98 to 102 atoms): 844 to 2,329 s each on 16 vCPUs (AMD EPYC, Intel Xeon).", "HSE06 levels in VASP, 4 runs (98 to 102 atoms): 150 to 270 s each on 16 vCPUs (AMD EPYC, Intel Xeon).", "r²SCAN optical spectrum in VASP, 4 runs (98 to 102 atoms): 568 to 1,004 s each on 16 vCPUs (AMD EPYC, Intel Xeon).", "r²SCAN response to a field in VASP, with no result: 138 s on 16 vCPUs (AMD EPYC)."]}